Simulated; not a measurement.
{"formula": "Zn2TiO4", "space_group": "Imma", "property": "relaxed structure and formation energy", "method": {"name": "r²SCAN", "program": "dft", "known_error": "On oxides and halides in our tests, it missed measured formation enthalpies by 0.07 eV per atom and volumes by 1% on average. Its competing phases and elements may have used one too. Put on one zero, their energies agreed within 0.13 meV per atom in nine of ten, but about one magnetic run in fifty ended in another state."}, "notes": ["The hull is built from a list of measured and predicted phases of these elements, in the same method. Most of those were relaxed by a learned potential and then loosely by DFT, which in a few left the potential's cell as it was.", "In our tests the cohesive energies of 22 transition metals missed by 0.4 eV per atom on average, and a compound carries its elements' errors in proportion.", "A label such as Zn1 counts that element's sites, in the structure's order.", "The formation energy is relative to hcp Zn, ω-Ti (lower in r²SCAN than its usual form) and O₂ molecules.", "The gap in r²SCAN is typically 20 to 30% too narrow, by our tests."], "caution": "Some of these results are doubtful; see the notes after them.", "structure": {"cell": {"a": 5.883, "b": 5.96, "c": 8.612}, "sites": [["Zn", "4c", 0.25, 0.25, 0.25], ["Zn", "4e", 0, 0.25, 0.6388], ["Ti", "4a", 0, 0, 0], ["O", "8h", 0, 0.0131, 0.2255], ["O", "8i", 0.2246, 0.25, 0.997]], "relaxed_in": "r²SCAN", "before_relaxation": {"source": "a calculated one from the Materials Project", "space_group": "Imma", "cell": {"a": 5.972, "b": 6.024, "c": 8.741}, "sites": [["Zn", "4c", 0.25, 0.25, 0.25], ["Zn", "4e", 0, 0.25, 0.639], ["Ti", "4a", 0, 0, 0], ["O", "8h", 0, 0.0137, 0.2247], ["O", "8i", 0.223, 0.25, 0.9959]]}}, "values": {"formation_energy_eV_per_atom": -2.339, "energy_above_hull_meV_per_atom": 31, "cohesive_energy_eV_per_atom": 5.05, "band_gap_eV": 1.86, "gap_is_direct": false, "least_direct_gap_eV": 2.08, "density_g_per_cm3": 5.34, "volume_Å3_per_atom": 10.78, "magnetic_order": "none", "dimensions_of_bonding": 3, "is_polar": false, "nearest_neighbours_Å": {"Ti–O": 1.94, "Zn–O": 1.96}, "neighbours": {"Zn1": "6 O (4 at 2.05 and 2 at 2.18 Å) [ZnO₆ octahedron, angles 81 to 99°]", "Zn2": "4 O (2 at 1.96 and 2 at 2.00 Å) [ZnO₄ tetrahedron]", "Ti": "6 O (2 at 1.94 and 4 at 1.99 Å) [TiO₆ octahedron, angles 83 to 97°]", "O1": "1 Ti at 1.94 Å and 3 Zn (1 at 1.96 and 2 at 2.05 Å)", "O2": "2 Ti at 1.99 Å and 2 Zn at 2.00 and 2.18 Å"}, "shortest_distances_of_other_pairs_Å": {"Zn–Zn": 2.94, "Ti–Ti": 2.98, "Zn–Ti": 3.0}, "lowest_mixture_of_other_formulas": [{"formula": "Zn2Ti3O8", "space_group": "P4_332", "share_of_atoms": 0.619, "formation_energy_eV_per_atom": -2.822, "structure_is_from": "the Materials Project"}, {"formula": "ZnO", "space_group": "P6_3mc", "share_of_atoms": 0.381, "formation_energy_eV_per_atom": -1.636, "structure_is_from": "the Materials Project"}], "energy_above_that_mixture_meV_per_atom": 31}, "measured": ["Measured on Zn2TiO4 (spinel, Fd-3m): density 5.12 g/cm³.", "Measured on Zn2TiO4 (spinel, Fd-3m): density 5.32 g/cm³ (X-ray density).", "Measured on Zn2TiO4 (Fd-3m): formation enthalpy -393.1 kcal/mol (298 K).", "Measured on Zn2TiO4 (Fd-3m): formation enthalpy -1650 kJ/mol (298 K, experimental value quoted from Kubaschewski's tables).", "Measured on TiZn2O4 (alloy, Fd-3m): formation enthalpy -1652 kJ/mol (298.15 K, critical compilation of thermochemical measurements).", "Measured on Zn2TiO4 (cubic inverse spinel, Fd-3m): optical gap 3.44 eV (direct Tauc plot, phase assigned within multiphase powder, diffuse reflectance Tauc plot).", "Measured on Zn2TiO4 (cubic inverse spinel, Fd-3m): optical gap 3.56 eV (direct Tauc plot, phase assigned within multiphase powder, diffuse reflectance Tauc plot).", "Measured on TiZn2O4 (P4322): volume 10.81 Å³/atom (diffraction)."], "notes_on_the_results": {"notes": ["A learned potential took the relaxation's first steps, and DFT finished it. Its relaxation looked for no distortion of lower symmetry, except any that an order of spins or orbitals brings. A separate calculation of its harmonic phonons, in the same method, gave an imaginary mode. That may mean that the crystal would distort at 0 K. These values are for the structure as given.", "Through its 6 O, Zn1 shares edges with 2 Zn and 4 Ti, and corners with 6 Zn (Zn–O–Zn 119 to 122°). Through its 4 O, Zn2 shares corners with 6 Zn (Zn–O–Zn 119 to 122°) and 6 Ti. Through its 6 O, Ti shares edges with 4 Zn and 2 Ti, and corners with 6 Zn.", "Another structure of this formula, a measured one (COD 1544334) in space group P4_322, lies 19 meV per atom below the crystal. That structure has a formation energy of −2.358 eV per atom and 10.8 Å³ per atom, and is listed with 28 atoms in its primitive cell. On its own mesh of k-points, that structure's gap is 2.8 eV in r²SCAN.", "No moments survive from a start with parallel spins.", "The band gap is indirect, from the zone-boundary point k = (0, 0, 1) to Γ. The least direct gap lies at the zone-boundary point k = (0, 0, 1). Here k is in the reciprocal axes of the conventional cell."]}, "run_times": {"relaxation_and_ground_state": ["The learned potential PET-MAD, first guess at the structure, which DFT may not use (14 atoms): 9 s on 4 vCPUs (Intel Xeon).", "r²SCAN single point, 2 runs (14 atoms): 8 s (72 k-points, spin-polarised) and 13 s (245 k-points) on 4 vCPUs (AMD EPYC).", "r²SCAN relaxation (14 atoms, 72 k-points, 5 steps): 11 s on 4 vCPUs (AMD EPYC).", "r²SCAN single point with band energies, 3 runs (14 atoms, 72 k-points): from 6 s (bands at 23 k-points) to 13 s (bands at 93 k-points) on 4 vCPUs (AMD EPYC), summing to 27 s.", "Together these used 4.5 vCPU-minutes."]}}